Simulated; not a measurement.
{"formula": "Ca2MgSi2O7", "space_group": "P-42_1m", "property": "phonon spectrum", "method": {"name": "harmonic phonons by finite displacements in r²SCAN", "program": "Our DFT code for the forces and phonopy 4.13 for the interpolation, with our own scripts for the force constants and sums", "known_error": "In our tests of r²SCAN, 11 of 136 crystals with a measured structure had an imaginary mode, and in 7 crystals whose lowest mode was at 20i to 73i cm⁻¹, VASP's lay within 9 cm⁻¹ of it."}, "notes": ["The force constants are from frozen waves at 9 distinct wavevectors, on a superlattice that is at least 15 Å across.", "The LO–TO splitting is from Born charges and ε∞ found by perturbation theory in our DFT code with r²SCAN.", "The optical frequencies at Γ are without the shift of the longitudinal modes.", "The zone's boundary is listed only where a wave doubles the cell.", "The dispersion's lines are in the reciprocal axes of the conventional cell, and run from Γ up to the wave that doubles the primitive cell. A point with * is interpolated, which is least sure for the lowest branches, and can make a real mode imaginary. At ζ = 0 the longitudinal modes have their shift for that direction. A mode with * that lies below the lowest calculated one may be the interpolation's own error.", "A negative frequency is an imaginary one.", "The remaining notes are on the crystal's structure and ground state.", "The gap in r²SCAN is typically 20 to 30% too narrow, by our tests."], "caution": "Some of these results are doubtful; see the notes after them.", "values": {"has_imaginary_modes": true, "most_imaginary_frequency_cm-1": -26, "most_imaginary_at": "X", "highest_frequency_cm-1": 1095, "optical_frequencies_at_gamma_cm-1": [44, 70, 70, 89, 126, 126, 126, 147, 154, 154, 166, 166, 184, 188, 188, 195, 211, 217, 219, 221, 221, 247, 248, 261, 261, 262, 264, 273, 309, 312, 312, 318, 358, 358, 376, 393, 393, 442, 446, 464, 464, 473, 491, 491, 514, 514, 545, 586, 586, 606, 626, 626, 636, 660, 678, 857, 857, 912, 916, 937, 940, 940, 980, 980, 1005, 1006, 1014, 1025, 1025], "highest_longitudinal_frequency_at_gamma_cm-1": 1095, "frequencies_at_zone_boundary_cm-1": {"X": [-26, -26, 80, 80, 87, 87, 113, 113, 129, 129, 146, 146, 158, 158, 167, 167, 183, 183, 208, 208, 223, 223, 245, 245, 251, 251, 265, 265, 269, 269, 293, 293, 316, 316, 328, 328, 360, 360, 375, 375, 455, 455, 475, 475, 489, 489, 520, 520, 546, 546, 570, 570, 619, 619, 634, 634, 673, 673, 862, 862, 915, 915, 939, 939, 970, 970, 1006, 1006, 1009, 1009, 1037, 1037], "A": [42, 42, 76, 76, 92, 92, 111, 111, 125, 125, 133, 133, 154, 154, 163, 163, 184, 184, 187, 187, 198, 198, 221, 221, 237, 237, 269, 269, 285, 285, 289, 289, 316, 316, 335, 335, 342, 342, 393, 393, 461, 461, 469, 469, 492, 492, 516, 516, 526, 526, 570, 570, 614, 614, 628, 628, 678, 678, 866, 866, 921, 921, 936, 936, 970, 970, 1005, 1005, 1032, 1032, 1040, 1040], "R": [54, 54, 84, 84, 93, 93, 116, 116, 120, 120, 132, 132, 146, 146, 155, 155, 166, 166, 190, 190, 221, 221, 225, 225, 251, 251, 254, 254, 272, 272, 283, 283, 312, 312, 337, 337, 363, 363, 387, 387, 457, 457, 478, 478, 488, 488, 507, 507, 542, 542, 570, 570, 606, 606, 639, 639, 671, 671, 862, 862, 920, 920, 947, 947, 961, 961, 1003, 1003, 1020, 1020, 1056, 1056], "M": [55, 55, 79, 79, 90, 90, 103, 103, 105, 105, 137, 137, 160, 160, 164, 164, 195, 195, 210, 210, 226, 226, 235, 235, 255, 255, 275, 275, 277, 277, 280, 280, 322, 322, 327, 327, 331, 331, 409, 409, 456, 456, 468, 468, 491, 491, 516, 516, 539, 539, 574, 574, 607, 607, 637, 637, 682, 682, 865, 865, 917, 917, 937, 937, 967, 967, 1006, 1006, 1007, 1007, 1038, 1038], "Z": [58, 64, 64, 93, 104, 104, 113, 117, 117, 127, 127, 135, 135, 135, 137, 151, 156, 186, 186, 203, 203, 208, 217, 220, 242, 244, 247, 247, 256, 286, 288, 303, 329, 329, 343, 356, 363, 363, 400, 400, 436, 446, 468, 468, 487, 498, 499, 513, 513, 556, 583, 583, 608, 608, 615, 654, 669, 669, 859, 859, 919, 925, 940, 940, 954, 977, 1000, 1000, 1022, 1022, 1023, 1091]}, "dispersion_cm-1": {"(ζ, 0, 0)": {"ζ = 0": [0, 0, 0, 44, 70, 71, 89, 126, 126, 147, 151, 154, 163, 166, 184, 187, 188, 192, 195, 211, 217, 219, 221, 222, 247, 248, 261, 262, 264, 273, 287, 309, 312, 314, 318, 358, 358, 376, 393, 407, 442, 446, 464, 473, 491, 491, 512, 514, 528, 545, 586, 594, 606, 626, 628, 636, 660, 678, 857, 868, 912, 916, 937, 940, 967, 980, 1005, 1005, 1007, 1014, 1025, 1046], "ζ = 1/4*": [-26, 43, 48, 49, 75, 93, 96, 119, 130, 133, 149, 153, 161, 165, 167, 170, 187, 194, 197, 217, 219, 223, 224, 242, 247, 257, 258, 262, 265, 271, 285, 296, 320, 321, 326, 336, 362, 369, 384, 385, 449, 453, 471, 475, 490, 501, 502, 522, 525, 554, 576, 582, 616, 623, 628, 636, 665, 677, 858, 866, 913, 915, 937, 940, 968, 976, 1006, 1006, 1007, 1012, 1029, 1043], "ζ = 3/8*": [-34, 26, 62, 70, 88, 101, 104, 116, 120, 135, 146, 151, 156, 160, 168, 169, 180, 189, 201, 215, 221, 223, 237, 247, 249, 255, 258, 266, 267, 276, 287, 291, 316, 324, 325, 330, 362, 364, 373, 379, 452, 456, 472, 477, 489, 494, 513, 524, 532, 559, 565, 577, 618, 620, 631, 636, 669, 676, 860, 864, 914, 915, 938, 940, 968, 973, 1006, 1007, 1008, 1011, 1033, 1040], "ζ = 1/2": [-26, -26, 80, 80, 87, 87, 113, 113, 129, 129, 146, 146, 158, 158, 167, 167, 183, 183, 208, 208, 223, 223, 245, 245, 251, 251, 265, 265, 269, 269, 293, 293, 316, 316, 328, 328, 360, 360, 375, 375, 455, 455, 475, 475, 489, 489, 520, 520, 546, 546, 570, 570, 619, 619, 634, 634, 673, 673, 862, 862, 915, 915, 939, 939, 970, 970, 1006, 1006, 1009, 1009, 1037, 1037]}, "(ζ, ζ, 0)": {"ζ = 0": [0, 0, 0, 44, 70, 71, 89, 126, 126, 147, 151, 154, 163, 166, 184, 187, 188, 192, 195, 211, 217, 219, 221, 222, 247, 248, 261, 262, 264, 273, 287, 309, 312, 314, 318, 358, 358, 376, 393, 407, 442, 446, 464, 473, 491, 491, 512, 514, 528, 545, 586, 594, 606, 626, 628, 636, 660, 678, 857, 868, 912, 916, 937, 940, 967, 980, 1005, 1005, 1007, 1014, 1025, 1046], "ζ = 1/4*": [-34, 45, 49, 82, 83, 97, 105, 120, 126, 132, 132, 146, 150, 158, 173, 176, 178, 183, 211, 214, 220, 224, 227, 249, 251, 258, 259, 263, 263, 272, 287, 300, 312, 327, 331, 335, 351, 352, 372, 408, 451, 456, 470, 476, 485, 503, 506, 518, 530, 558, 560, 583, 611, 618, 632, 638, 670, 681, 860, 867, 914, 916, 937, 939, 967, 973, 1006, 1006, 1007, 1011, 1032, 1042], "ζ = 1/2": [55, 55, 79, 79, 90, 90, 103, 103, 105, 105, 137, 137, 160, 160, 164, 164, 195, 195, 210, 210, 226, 226, 235, 235, 255, 255, 275, 275, 277, 277, 280, 280, 322, 322, 327, 327, 331, 331, 409, 409, 456, 456, 468, 468, 491, 491, 516, 516, 539, 539, 574, 574, 607, 607, 637, 637, 682, 682, 865, 865, 917, 917, 937, 937, 967, 967, 1006, 1006, 1007, 1007, 1038, 1038]}, "(0, 0, ζ)": {"ζ = 0": [0, 0, 0, 44, 70, 70, 89, 126, 126, 126, 147, 154, 154, 166, 166, 188, 188, 195, 206, 211, 217, 219, 221, 221, 247, 248, 261, 261, 262, 264, 296, 309, 312, 312, 345, 358, 358, 393, 393, 395, 442, 446, 464, 464, 473, 491, 492, 514, 514, 545, 586, 586, 606, 626, 626, 660, 672, 679, 857, 857, 912, 923, 937, 940, 940, 980, 980, 1005, 1007, 1025, 1025, 1095], "ζ = 1/4": [34, 48, 48, 88, 88, 93, 113, 120, 120, 138, 139, 146, 146, 151, 151, 171, 173, 185, 185, 195, 209, 209, 215, 223, 235, 245, 253, 253, 267, 277, 285, 318, 322, 322, 338, 361, 361, 379, 396, 396, 440, 444, 466, 466, 479, 495, 497, 514, 514, 551, 585, 585, 610, 617, 617, 662, 664, 676, 858, 858, 917, 923, 940, 940, 943, 990, 990, 993, 1015, 1024, 1024, 1093], "ζ = 1/2": [58, 64, 64, 93, 104, 104, 113, 117, 117, 127, 127, 135, 135, 135, 137, 151, 156, 186, 186, 203, 203, 208, 217, 220, 242, 244, 247, 247, 256, 286, 288, 303, 329, 329, 343, 356, 363, 363, 400, 400, 436, 446, 468, 468, 487, 498, 499, 513, 513, 556, 583, 583, 608, 608, 615, 654, 669, 669, 859, 859, 919, 925, 940, 940, 954, 977, 1000, 1000, 1022, 1022, 1023, 1091]}}, "density_of_states": {"bin_width_cm-1": 100, "percent_of_modes": [7, 19, 17, 11, 9, 8, 8, 0, 3, 9, 7], "percent_imaginary": 0.5}, "mean_frequency_cm-1": null, "zero_point_energy_meV_per_atom": null, "vibrational_entropy_J_per_K_mol_atoms": null, "isochoric_heat_capacity_J_per_K_mol_atoms": null}, "structure": {"cell": {"a": 7.821, "c": 4.984}, "sites": [["Ca", "4e", 0.1682, 0.6682, 0.4956], ["Mg", "2a", 0, 0, 0], ["Si", "4e", 0.3591, 0.8591, 0.0689], ["O", "2c", 0, 0.5, 0.8141], ["O", "4e", 0.3582, 0.8582, 0.7477], ["O", "8f", 0.0819, 0.1847, 0.7813]], "relaxed_in": "r²SCAN", "starting_structure": "a calculated one from the Materials Project"}, "measured": ["The measured heat capacity is 17.84 J/(K·mol of atoms), at 298 K (assessed by Robie and Hemingway, U.S. Geological Survey Bulletin 2131, 1995).", "The measured standard entropy is 17.71 J/(K·mol of atoms), at 298 K, by adiabatic calorimetry (Hemingway et al., The Canadian Mineralogist, 1986).", "A measured heat capacity is at constant pressure, and so tends to lie above one at constant volume. It also includes any share of the spins and of the conduction electrons.", "A measured entropy includes any share of the spins and of the conduction electrons, and what expansion adds, which a value at a fixed volume leaves out."], "ground_state": {"method": "r²SCAN", "program": "our DFT code", "energy_above_hull_meV_per_atom": 21, "magnetic_order": "none"}, "notes_on_the_results": {"notes": ["There are imaginary modes at 1 of the 9 wavevectors that were calculated. The lowest calculated mode is 26i cm⁻¹ at X. It has 59% of its kinetic energy on O and 30% on Ca. O moves furthest. So the crystal would distort at 0 K, unless zero-point motion prevents it. Heat can make such a structure stable, which harmonic phonons can't show.", "The sums over the modes don't count as values, since they need every mode to be real. With every imaginary mode, which is 0.5% of all, taken as a real one of the same size, the sums over the zone give a mean frequency of 442 cm⁻¹, a zero-point energy of 82.2 meV per atom, and at 298 K an entropy of 18.4 and a heat capacity of 17.2 J/(K·mol of atoms). The lowest gap in the spectrum runs from 409 to 436 cm⁻¹."]}, "run_times": {"this_property": ["Our DFT code, r²SCAN single point, 23 runs (24 atoms, 32 k-points): 23 to 28 s each on 4 vCPUs (AMD EPYC), summing to 9.6 min.", "Our DFT code, r²SCAN single point, 70 runs (48 atoms, 16 k-points): 12 to 30 s each on 16 vCPUs, summing to 20 min.", "Our DFT code, r²SCAN single point, 40 runs (96 atoms): from 18 s to 32 s (both of those: 8 k-points) on 16 vCPUs (AMD EPYC), summing to 16 min.", "Our DFT code, r²SCAN DFPT permittivity and Born charges with their ground state (24 atoms, 45 k-points, further k-points of its own for the field's response): 47 s on 4 vCPUs (Intel Xeon).", "phonopy, phonon spectrum and thermal properties from given force constants (24 atoms): 4 s on 4 vCPUs (AMD EPYC).", "phonopy, phonon density of states from given force constants (24 atoms): 2 s on 4 vCPUs (AMD EPYC).", "phonopy, phonon dispersion from given force constants (24 atoms): 2 s on 4 vCPUs (AMD EPYC).", "Together these used 10 vCPU-hours."]}}